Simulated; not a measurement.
{"formula": "C4H8ClNO2S", "space_group": "P2_1/c", "property": "electric field gradients and quadrupole couplings", "method": {"name": "r²SCAN+rVV10", "program": "dft", "known_error": "In our tests on 74 crystals, 83 quadrupole couplings of various elements lay typically 10% from the measured ones, and within 25% four times in five, though small ones can be far off."}, "notes": ["The gradients are for atoms at rest. Vzz is the tensor's principal value of largest size. A coupling is the size of eQVzz/h, for the isotope's tabulated quadrupole moment Q (Stone, IAEA, INDC(NDS)-0833, 2021). A site's number counts its element's sites in the structure's order.", "Our tests had no ²H, and no ¹⁴N in a molecule. Where water or a CH₃, NH₃ or NH₄ group turns, a measured coupling is an average, and can be far smaller.", "The remaining notes are on the crystal's structure and ground state.", "In a crystal of molecules, the gap in r²SCAN+rVV10 was typically 35 to 45% narrower than by G₀W₀ in our tests."], "caution": "Some of these results are doubtful; see the notes after them.", "structure": {"cell": {"a": 5.912, "b": 7.968, "c": 14.754, "beta": 90.89}, "sites": [["C", "4e", 0.0296, 0.2185, 0.4857], ["C", "4e", 0.107, 0.6694, 0.4648], ["C", "4e", 0.1313, 0.5337, 0.3151], ["C", "4e", 0.2149, 0.1718, 0.5354], ["H", "4e", 0.0105, 0.6743, 0.0817], ["H", "4e", 0.0155, 0.5142, 0.258], ["H", "4e", 0.179, 0.0868, 0.8447], ["H", "4e", 0.2831, 0.5988, 0.2932], ["H", "4e", 0.3479, 0.0878, 0.5153], ["H", "4e", 0.3436, 0.6354, 0.5529], ["H", "4e", 0.3828, 0.6424, 0.7028], ["H", "4e", 0.4672, 0.6919, 0.1544], ["O", "4e", 0.2981, 0.5997, 0.4881], ["O", "4e", 0.3772, 0.7054, 0.6456], ["N", "4e", 0.0176, 0.634, 0.3831], ["S", "4e", 0.2268, 0.2388, 0.1395], ["Cl", "4e", 0.3628, 0.5372, 0.834]], "relaxed_in": "r²SCAN+rVV10", "starting_structure": "a measured one from the Crystallography Open Database"}, "values": {"sites": {"C1": {"Vzz_1e21_V_per_m2": 1.35, "asymmetry": 0.87}, "C2": {"Vzz_1e21_V_per_m2": -2.36, "asymmetry": 0.52}, "C3": {"Vzz_1e21_V_per_m2": 4.18, "asymmetry": 0.09}, "C4": {"Vzz_1e21_V_per_m2": -3.03, "asymmetry": 0.58}, "H1": {"Vzz_1e21_V_per_m2": 2.91, "asymmetry": 0.05, "isotope": "2H", "quadrupole_coupling_size_MHz": 0.201, "highest_NQR_line_MHz": 0.153}, "H2": {"Vzz_1e21_V_per_m2": 2.64, "asymmetry": 0.1, "isotope": "2H", "quadrupole_coupling_size_MHz": 0.183, "highest_NQR_line_MHz": 0.141}, "H3": {"Vzz_1e21_V_per_m2": 2.75, "asymmetry": 0.09, "isotope": "2H", "quadrupole_coupling_size_MHz": 0.19, "highest_NQR_line_MHz": 0.147}, "H4": {"Vzz_1e21_V_per_m2": 2.74, "asymmetry": 0.07, "isotope": "2H", "quadrupole_coupling_size_MHz": 0.189, "highest_NQR_line_MHz": 0.145}, "H5": {"Vzz_1e21_V_per_m2": 2.96, "asymmetry": 0.02, "isotope": "2H", "quadrupole_coupling_size_MHz": 0.204, "highest_NQR_line_MHz": 0.154}, "H6": {"Vzz_1e21_V_per_m2": 1.84, "asymmetry": 0.14, "isotope": "2H", "quadrupole_coupling_size_MHz": 0.127, "highest_NQR_line_MHz": 0.1}, "H7": {"Vzz_1e21_V_per_m2": 3.45, "asymmetry": 0.14, "isotope": "2H", "quadrupole_coupling_size_MHz": 0.238, "highest_NQR_line_MHz": 0.187}, "H8": {"Vzz_1e21_V_per_m2": 3.36, "asymmetry": 0.14, "isotope": "2H", "quadrupole_coupling_size_MHz": 0.232, "highest_NQR_line_MHz": 0.183}, "O1": {"Vzz_1e21_V_per_m2": 13.9, "asymmetry": 0.26, "isotope": "17O", "quadrupole_coupling_size_MHz": 8.58, "highest_NQR_line_MHz": 2.54}, "O2": {"Vzz_1e21_V_per_m2": -14.4, "asymmetry": 0.67, "isotope": "17O", "quadrupole_coupling_size_MHz": 8.9, "highest_NQR_line_MHz": 2.49}, "N": {"Vzz_1e21_V_per_m2": -7.35, "asymmetry": 0.31, "isotope": "14N", "quadrupole_coupling_size_MHz": 3.63, "highest_NQR_line_MHz": 3.01}, "S": {"Vzz_1e21_V_per_m2": 26.4, "asymmetry": 0.61, "isotope": "33S", "quadrupole_coupling_size_MHz": 44.3, "highest_NQR_line_MHz": 23.5}, "Cl": {"Vzz_1e21_V_per_m2": 1.6, "asymmetry": 0.95, "Vzz_axis": "at 43° to the line to its nearest atom, an H", "isotope": "35Cl", "quadrupole_coupling_size_MHz": 3.16, "highest_NQR_line_MHz": 1.8}}}, "ground_state": {"method": "r²SCAN+rVV10", "program": "dft", "energy_above_hull_meV_per_atom": 199, "magnetic_order": "none"}, "notes_on_the_results": {"notes": ["By Löwdin's projections, Cl's p orbital along the axis of Vzz holds 1.86 electrons, and the two across it 1.90 each on average. These counts move charge from anions to cations, so they compare only between sites with like neighbours, and to about 0.03 electron. In our tests an imbalance of under 0.2 electron followed the gradient poorly.", "Where the asymmetry is near 1, Vzz's sign and axis say little."]}, "run_times": {"this_property": ["r²SCAN+rVV10 single point with electric field gradients (68 atoms, 60 k-points): 32 s on 16 vCPUs (Intel Xeon).", "r²SCAN+rVV10 single point (68 atoms, 60 k-points): 47 s on 16 vCPUs (Intel Xeon).", "Together these used 21 vCPU-minutes."]}}